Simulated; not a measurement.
{"formula": "BaAg2VS4", "space_group": "I222", "property": "surface energy and work function", "of": {"face": "(0 1 1)", "termination": "half a plane of Ba, with S at 0.81 Å beneath it as cut"}, "method": {"name": "r²SCAN on a slab", "program": "dft", "known_error": "In our r²SCAN tests on four faces of Fe and Ni, work functions were 0.25 to 1.0 eV too low, and Fe's mean surface energy matched measurement; other magnets' are untested."}, "notes": ["The slab was started in the crystal's magnetic order, and no other was tried at the face.", "The surface stress is rough: in our test on one face of a metal, it went from 0.8 to 1.9 N/m with the mesh and the thickness.", "The moments are sizes, for each element's outermost atoms, however deep those lie. Each is within a sphere whose radius is about 0.4 of its atom's shortest bond, so a change in that bond at the face changes the value by that alone.", "The cut leaves half of one plane on each side, and a face that ends in a whole plane can have very different values.", "The cut breaks 11.3 Ba–S (3.29 to 3.30 Å) and 5.6 Ag–S (2.82 Å) bonds per nm², for the two new faces together.", "The slab is bare and stoichiometric. A learned potential (PET-OMat) chose its cut and starting positions, from which r²SCAN relaxed it, with its middle held. A reconstruction may have been missed, and no other thickness was tried.", "The remaining notes are on the crystal's structure and ground state.", "Without a U, r²SCAN can turn an insulating sulfide or selenide with moments into a metal, as r²SCAN did GaV₄S₈ in our tests, though most such metals had no gap in HSE06 either.", "r²SCAN can give a metal moments that are too large, or that the real one lacks, and can choose the wrong order."], "caution": "The crystal's structure or ground state is in some doubt; see the notes after the results.", "values": {"surface_energy_J_per_m2": 0.44, "work_function_eV": 3.34, "tensile_surface_stress_averaged_over_directions_N_per_m": 0.2, "outer_atoms_move_out_from_slab_middle_A": {"Ba": -0.45}, "moment_within_spheres_of_topmost_atoms_μB": {"V": 0.92}, "their_moment_within_spheres_in_the_crystal_μB": {"V": 0.96}}, "structure": {"cell": {"a": 6.6, "b": 7.079, "c": 8.091}, "sites": [["Ag", "4i", 0, 0, 0.3161], ["Ba", "2b", 0.5, 0, 0], ["V", "2d", 0, 0.5, 0], ["S", "8k", 0.1855, 0.3121, 0.8397]], "relaxed_in": "r²SCAN", "starting_structure": "a calculated one from the Alexandria database", "slab": {"atoms": 32, "thickness_A": 10.7, "surface_cell": {"a": 6.6, "b": 10.75, "gamma": 90.0}}}, "ground_state": {"method": "r²SCAN", "program": "dft", "energy_above_hull_meV_per_atom": 26, "magnetic_order": "ferromagnetic", "kind_of_order_is_decided_in_this_method": false}, "notes_on_the_results": {"notes": ["The remaining notes are on the crystal's structure and ground state.", "The magnetic order is undecided, since the lowest states are too close to rank with confidence."]}, "run_times": {"this_property": ["The learned potential PET-OMat, first guess at the structure, which DFT may not use (8 atoms): 12 s on 4 vCPUs (AMD EPYC).", "The learned potential PET-OMat, screening and relaxations of candidate slabs, 3 runs (at most 96 atoms): from 33 s (1 face) to 5.8 min (12 faces) on 16 vCPUs, summing to 7.1 min.", "r²SCAN relaxation in a fixed cell, 3 runs (spin-polarised, cell with vacuum): from 98 s (24 atoms, 30 k-points, 6 steps) to 4.5 min (32 atoms, 24 k-points, 7 steps) on 16 vCPUs (Intel Xeon), summing to 9.8 min.", "r²SCAN single point, 6 runs (spin-polarised): from 91 s (24 atoms, 63 k-points, cell with vacuum) to 3.5 min (32 atoms, 54 k-points, cell with vacuum) on 16 vCPUs (Intel Xeon), summing to 15 min.", "Together these used 8.5 vCPU-hours.", "These runs were for 3 cuts of its faces together."]}}